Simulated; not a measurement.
{"formula": "HfTi6Sn6", "space_group": "P6/mmm", "property": "Mössbauer parameters", "of": {"nucleus": "119Sn"}, "method": {"name": "r²SCAN", "program": "dft", "known_error": "In our tests its isomer shifts missed 27 measured ones by 0.12 mm/s on average, and its splittings were typically a quarter off, and too large for tin(II)."}, "notes": ["The parameters are for atoms at rest. Velocities are for the γ ray of 23.87 keV. The splitting has the sign of eQVzz, for the excited level's tabulated quadrupole moment Q of −132 mb (Stone, IAEA, INDC(NDS)-0833, 2021). A site's number counts its element's sites in the structure's order.", "The hyperfine field rests on the calculated magnetic order, leaves out its orbital and dipolar parts, and isn't given as a value. At Sb in Pd₂MnSb it was 15% too large (Phys. Rev. C 13, OSTI 7362589).", "The isomer shift is against CaSnO₃ or SnO₂, from the density at the nucleus by a straight line that is fitted to the measured shifts of 27 sites. How well it ranks similar crystals hasn't been tested.", "Spin–orbit coupling is left out, which can move the gradients at and beside Hf and Sn. In our tests it moved some heavy elements' by next to nothing, and Bi's in Bi₂Se₃ by over half.", "The gradients are those of the magnetic state, whose order, uneven filling of the orbitals or slight distortion can give a site a gradient or an asymmetry that the structure's symmetry forbids.", "The remaining notes are on the crystal's structure and ground state.", "r²SCAN can give a metal moments that are too large, or that the real one lacks, and can choose the wrong order."], "values": {"sites": {"Sn1": {"isomer_shift_mm_per_s": 1.73, "quadrupole_splitting_mm_per_s": 1.73, "Vzz_1e21_V_per_m2": -20.8, "asymmetry": 0, "Vzz_axis": "along c", "contact_hyperfine_field_T": null}, "Sn2": {"isomer_shift_mm_per_s": 2.0, "quadrupole_splitting_mm_per_s": 2.14, "Vzz_1e21_V_per_m2": -25.8, "asymmetry": 0, "Vzz_axis": "along c", "contact_hyperfine_field_T": null}, "Sn3": {"isomer_shift_mm_per_s": 1.84, "quadrupole_splitting_mm_per_s": -1.42, "Vzz_1e21_V_per_m2": 17.2, "asymmetry": 0, "Vzz_axis": "along c (towards a neighbouring Hf)", "contact_hyperfine_field_T": null}}, "mean_isomer_shift_mm_per_s": 1.86}, "structure": {"cell": {"a": 5.662, "c": 9.521}, "sites": [["Hf", "1a", 0, 0, 0], ["Ti", "6i", 0.5, 0, 0.2462], ["Sn", "2c", "1/3", "2/3", 0], ["Sn", "2d", "1/3", "2/3", 0.5], ["Sn", "2e", 0, 0, 0.3132]], "relaxed_in": "r²SCAN", "starting_structure": "a calculated one from the Alexandria database"}, "ground_state": {"method": "r²SCAN", "program": "dft", "energy_above_hull_meV_per_atom": 6, "magnetic_order": "antiferromagnetic"}, "notes_on_the_results": {"notes": ["At Sn1 the calculation gives a contact hyperfine field of size 21.6 T.", "At Sn2 the calculation gives a contact hyperfine field of zero.", "At Sn3 the calculation gives a contact hyperfine field of size 27.7 T.", "By Löwdin's projections, Sn1's valence shell holds 1.37 s and 3.16 p electrons, of which the p orbital along the axis of Vzz holds 1.18 electrons, and the two across it 0.99 each on average; Sn2's valence shell holds 1.47 s and 2.85 p electrons, of which the p orbital along the axis of Vzz holds 1.17 electrons, and the two across it 0.84 each on average; Sn3's valence shell holds 1.45 s and 3.10 p electrons, of which the p orbital along the axis of Vzz holds 0.92 electrons, and the two across it 1.09 each on average. These counts move charge from anions to cations, so they compare only between sites with like neighbours, and to about 0.03 electron. In our tests such counts followed large changes of a gradient, but not always those of about 10%. In a few test crystals an s electron was worth about +3.6 mm/s of shift, and a p electron −0.4."]}, "run_times": {"this_property": ["r²SCAN single point with electric field gradients, 2 runs (26 atoms, spin-polarised): 24 s (243 k-points) and 53 s (192 k-points) on 16 vCPUs.", "r²SCAN single point (26 atoms, 243 k-points, spin-polarised): 34 s on 16 vCPUs (AMD EPYC).", "Together these used 30 vCPU-minutes."]}}